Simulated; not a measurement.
{"material": "amorphous SiO₂/largely crystalline HfO₂ with an oxide layer of 50% Cs and 50% Sc", "family": "dipole layers between amorphous silica and largely crystalline hafnia", "design": {"dopant": "Cs", "codopant": "Sc", "share": 50}, "added_cations_1e14_per_cm2": {"Cs": 3.63, "Sc": 3.63}, "method": "Learned potentials made this structure. NEP89 quenched the two films, and PET-MAD relaxed them, and then, with every mass set to 25 u, melted the middle of the stack at 5000 K, held it at 3200 K for 4.5 ps, cooled it to 1400 K in 9 ps and then to 100 K, and relaxed it. r²SCAN at 500 eV (PAW, Γ point, dipole correction) then relaxed it for up to 12 steps, towards 0.12 eV/Å. Atoms tagged 0 stayed where the potentials put them, and those tagged 2 moved as one body. The undoped stacks' and crystalline oxides' values were calculated beforehand in the DFT code, with the same PAW files. A threshold shift is the vacuum step of a blank, which is the same stack with a layer of HfO₂, less this stack's.", "check_against_measurements": "This method missed its check: for six elements, differences between mean shifts were 0.32 V off, where 0.25 was allowed and predicting no change gives 0.44. That supports a large change's direction, and not its size. The other quantities are unchecked. No measured shift was compared for Cs. Measured with Sc alone, in other stacks: −0.05 V for a whole film of its oxide, with fixed charge taken out (Adachi et al., ECS Transactions 11(4), 157, 2007).", "limits": "There is no silicon channel, gate metal or fixed charge, and the layer was put at the interface by hand. The potentials have no explicit long-range electrostatics. PET-MAD's energies favour large dipoles more than r²SCAN's do, so it probably exaggerates differences between layers. The slab's free faces can set its gap. The melt's height is fixed by an assumed volume for each oxide, which the added thickness mostly repeats.", "note": "This is one small glass. Its step scatters from glass to glass by 0.6 to 1.2 V, depending on the layer, so only the mean of many is a prediction. A state's shares are as the DFT code divides it among the atoms, and another division would give other shares.", "zero_of_the_shifts": "The blank only adds HfO₂ to HfO₂, which should shift nothing, yet its vacuum step lies 0.26 ± 0.05 V from that of the stack with no layer, for an unknown cause. So the zero of these shifts is unsure by about that much, and those from the blank were mostly more negative than the measured ones.", "threshold_shift_of_all_cells_V": {"mean": -1.004, "standard_error": 0.094, "cells": 127, "mean_from_the_stack_with_no_layer": -0.738}, "r2SCAN": {"vacuum_step_hafnia_less_silica_eV": -1.175, "slab_gap_eV": 3.91, "highest_filled_state_shares": {"O": 0.94, "Si": 0.05, "Hf": 0.0, "Sc": 0.0, "Cs": 0.01}, "lowest_empty_state_shares": {"O": 0.43, "Si": 0.01, "Hf": 0.43, "Sc": 0.09, "Cs": 0.04}, "threshold_shift_V": -0.443, "largest_force_left_eV_per_angstrom": 0.074, "dopants": {"Cs": {"effective_coordination_number": 5.93, "oxygen_bond_angstrom": 3.158, "share_of_its_oxygens_on_Si": 0.73, "share_of_its_oxygens_on_Hf": 0.27}, "Sc": {"effective_coordination_number": 5.16, "oxygen_bond_angstrom": 2.114, "share_of_its_oxygens_on_Si": 0.33, "share_of_its_oxygens_on_Hf": 0.72}}, "Si_O_Si_bridges": 44, "oxygens_on_one_Si": 8, "O_O_bonds": 0}, "structure_from_the_learned_potentials": {"cell_angstrom": [10.5, 10.5, 29.0], "elements": "O O O O Si O Si O O O O O Si O O Si Si Si O Si Si O O O Si O Si O O Si O O O Si O O O O O Si Si O O Si O O O O O Si Si O O O O O O Si Si O Si O O O Si Si O O Si O O Si O O Hf Hf O O O O O O O O O Hf Hf O Hf O Hf Hf Hf Hf O O Hf O Hf O O O O O O O O Hf Hf O Hf Hf Hf O O O Hf O O O O O O Hf O Hf O O O O O O Hf Hf O O O Hf O O O O Hf Hf O O O O O Sc Sc Sc O Cs Sc O Cs O Cs Cs", "tags": "1011000011011110101110010000111011011111000100010111010000001110010100101121121211222112121112222122121112122222112222212112111112122121111222121111111111111111", "positions_angstrom": [[4.152, 8.115, 10.191], [8.443, 6.073, 7.574], [6.702, 5.155, 12.216], [5.476, 9.944, 11.656], [9.724, 2.888, 8.055], [2.887, 0.908, 7.759], [4.263, 3.494, 6.727], [10.034, 6.24, 5.564], [0.79, 8.671, 9.939], [10.098, 5.158, 16.55], [4.219, 4.968, 6.06], [9.92, 6.534, 9.876], [3.381, 1.891, 9.112], [4.92, 5.658, 10.157], [1.036, 5.891, 14.341], [7.697, 0.242, 5.585], [1.294, 2.442, 11.654], [8.454, 5.959, 5.94], [7.403, 1.18, 11.051], [0.786, 3.985, 16.735], [6.42, 5.917, 10.787], [3.634, 6.554, 7.922], [2.22, 6.694, 5.758], [0.982, 4.085, 12.111], [1.938, 1.7, 6.673], [7.77, 4.581, 5.35], [6.352, 8.117, 5.844], [4.83, 7.526, 5.7], [7.568, 5.4, 9.775], [6.004, 0.446, 10.488], [8.48, 3.506, 11.323], [3.028, 2.708, 5.971], [8.912, 8.909, 8.834], [8.978, 5.579, 9.002], [8.655, 2.882, 6.867], [9.068, 1.944, 9.189], [6.562, 7.524, 11.047], [2.073, 5.058, 16.784], [2.172, 2.281, 10.174], [8.807, 2.043, 10.776], [7.491, 9.409, 8.228], [9.236, 10.458, 5.141], [0.541, 7.594, 7.658], [0.852, 7.062, 10.425], [6.641, 9.567, 5.112], [3.904, 3.24, 8.319], [10.012, 4.357, 8.69], [6.529, 9.937, 9.369], [6.643, 8.289, 7.427], [3.758, 6.67, 9.541], [8.045, 4.292, 12.668], [4.651, 7.724, 12.874], [7.672, 0.173, 7.219], [0.702, 6.84, 12.017], [0.144, 10.117, 7.426], [0.609, 8.67, 5.257], [5.844, 3.1, 6.556], [0.024, 8.908, 8.506], [0.727, 7.261, 6.058], [7.322, 1.73, 5.032], [0.423, 5.453, 12.921], [2.1, 1.731, 12.785], [2.224, 6.338, 9.993], [1.306, 0.767, 5.501], [0.179, 10.134, 5.796], [5.154, 8.315, 11.517], [0.671, 2.4, 7.474], [9.269, 5.328, 13.008], [3.73, 6.478, 6.324], [7.495, 7.1, 5.298], [4.731, 1.305, 9.903], [7.357, 3.101, 5.939], [7.82, 7.104, 18.222], [2.601, 3.459, 18.504], [7.429, 7.071, 23.54], [1.197, 3.58, 19.946], [7.591, 8.788, 20.198], [8.577, 1.822, 23.967], [2.499, 7.151, 18.05], [8.903, 3.573, 22.154], [1.111, 2.597, 16.006], [7.475, 10.077, 18.013], [3.327, 5.318, 23.965], [0.929, 3.569, 21.962], [0.89, 8.821, 23.92], [1.17, 0.107, 19.831], [9.037, 1.982, 18.472], [8.578, 8.82, 23.968], [6.445, 3.606, 19.758], [6.178, 3.574, 21.955], [6.104, 10.299, 16.504], [3.743, 1.851, 18.77], [3.638, 5.274, 18.544], [7.429, 3.571, 23.541], [3.333, 8.825, 23.964], [6.137, 8.823, 23.909], [4.769, 8.824, 22.434], [7.517, 1.687, 19.8], [10.021, 8.822, 22.445], [3.332, 1.822, 23.963], [7.534, 5.318, 20.051], [3.648, 3.571, 22.146], [10.3, 8.803, 20.315], [10.37, 7.225, 18.243], [2.263, 0.481, 17.997], [3.653, 7.072, 22.154], [7.92, 3.649, 18.236], [4.768, 1.823, 22.434], [7.432, 0.07, 23.541], [0.888, 1.823, 23.922], [10.02, 1.822, 22.446], [2.182, 3.57, 23.544], [6.378, 10.485, 19.861], [0.064, 3.47, 18.232], [8.901, 7.075, 22.149], [6.132, 5.322, 23.912], [2.182, 7.071, 23.545], [6.179, 7.07, 21.953], [0.931, 7.074, 21.96], [4.99, 5.308, 20.27], [3.652, 0.074, 22.147], [5.019, 6.911, 18.273], [5.967, 1.712, 16.205], [2.187, 0.071, 23.546], [0.732, 9.019, 16.023], [6.414, 6.98, 19.814], [10.166, 0.025, 18.389], [2.358, 1.742, 20.264], [5.061, 1.822, 20.325], [0.884, 5.326, 23.913], [4.576, 8.997, 16.454], [8.575, 5.324, 23.964], [4.766, 5.321, 22.436], [3.886, 8.655, 18.344], [6.136, 1.824, 23.908], [2.328, 8.93, 19.82], [2.317, 5.428, 20.03], [1.188, 7.16, 19.793], [5.031, 8.752, 20.164], [8.905, 0.071, 22.155], [0.931, 0.07, 21.965], [6.18, 0.071, 21.955], [8.949, 8.739, 18.717], [10.016, 5.325, 22.44], [10.268, 1.683, 11.44], [9.178, 1.516, 16.524], [4.932, 0.135, 18.398], [5.013, 3.609, 18.327], [10.315, 5.315, 20.221], [0.653, 0.423, 16.582], [9.039, 5.389, 18.524], [7.685, 1.824, 15.207], [10.284, 1.898, 20.242], [6.276, 6.691, 15.072], [0.934, 6.807, 16.29], [7.678, 3.329, 13.885], [8.916, 9.092, 12.572], [7.332, 10.34, 14.957], [2.78, 9.632, 13.747], [3.507, 3.694, 14.223]]}, "structure_after_r2SCAN": {"cell_angstrom": [10.5, 10.5, 29.0], "elements": "O O O O Si O Si O O O O O Si O O Si Si Si O Si Si O O O Si O Si O O Si O O O Si O O O O O Si Si O O Si O O O O O Si Si O O O O O O Si Si O Si O O O Si Si O O Si O O Si O O Hf Hf O O O O O O O O O Hf Hf O Hf O Hf Hf Hf Hf O O Hf O Hf O O O O O O O O Hf Hf O Hf Hf Hf O O O Hf O O O O O O Hf O Hf O O O O O O Hf Hf O O O Hf O O O O Hf Hf O O O O O Sc Sc Sc O Cs Sc O Cs O Cs Cs", "tags": "1011000011011110101110010000111011011111000100010111010000001110010100101121121211222112121112222122121112122222112222212112111112122121111222121111111111111111", "positions_angstrom": [[4.105, 8.099, 10.167], [8.443, 6.073, 7.574], [6.665, 5.097, 12.153], [5.433, 9.908, 11.63], [9.724, 2.888, 8.055], [2.887, 0.908, 7.759], [4.263, 3.494, 6.727], [10.034, 6.24, 5.564], [0.782, 8.643, 9.943], [9.778, 4.831, 16.207], [4.219, 4.968, 6.06], [9.868, 6.539, 9.854], [3.38, 1.878, 9.095], [4.875, 5.627, 10.127], [1.008, 5.696, 14.215], [7.697, 0.242, 5.585], [1.259, 2.332, 11.587], [8.454, 5.959, 5.94], [7.383, 1.124, 11.036], [0.435, 3.65, 16.412], [6.375, 5.881, 10.744], [3.634, 6.554, 7.922], [2.22, 6.694, 5.758], [0.936, 3.966, 11.99], [1.938, 1.7, 6.673], [7.77, 4.581, 5.35], [6.352, 8.117, 5.844], [4.83, 7.526, 5.7], [7.527, 5.367, 9.736], [5.977, 0.411, 10.475], [8.453, 3.45, 11.221], [3.028, 2.708, 5.971], [8.912, 8.915, 8.833], [8.949, 5.556, 8.994], [8.655, 2.882, 6.867], [9.07, 1.905, 9.153], [6.512, 7.488, 11.002], [1.738, 4.69, 16.564], [2.147, 2.229, 10.124], [8.787, 1.969, 10.736], [7.491, 9.409, 8.228], [9.236, 10.458, 5.141], [0.541, 7.594, 7.658], [0.817, 7.021, 10.388], [6.641, 9.567, 5.112], [3.904, 3.24, 8.319], [10.012, 4.357, 8.69], [6.507, 9.909, 9.358], [6.643, 8.289, 7.427], [3.723, 6.649, 9.53], [7.985, 4.188, 12.582], [4.589, 7.674, 12.818], [7.672, 0.173, 7.219], [0.663, 6.733, 11.967], [0.144, 10.117, 7.426], [0.609, 8.67, 5.257], [5.844, 3.1, 6.556], [0.024, 8.908, 8.506], [0.727, 7.261, 6.058], [7.322, 1.73, 5.032], [0.373, 5.305, 12.805], [2.058, 1.586, 12.695], [2.188, 6.302, 9.956], [1.306, 0.767, 5.501], [0.179, 10.134, 5.796], [5.114, 8.288, 11.484], [0.671, 2.4, 7.474], [9.223, 5.201, 12.933], [3.73, 6.478, 6.324], [7.495, 7.1, 5.298], [4.722, 1.292, 9.889], [7.357, 3.101, 5.939], [7.448, 6.762, 17.881], [2.26, 3.101, 18.238], [7.058, 6.714, 23.194], [0.827, 3.238, 19.615], [7.231, 8.447, 19.857], [8.206, 1.465, 23.621], [2.12, 6.846, 17.688], [8.532, 3.216, 21.808], [0.786, 2.271, 15.68], [7.098, 9.721, 17.654], [2.956, 4.961, 23.619], [0.558, 3.212, 21.616], [0.519, 8.464, 23.574], [0.799, -0.248, 19.498], [8.681, 1.639, 18.149], [8.207, 8.463, 23.622], [6.074, 3.26, 19.404], [5.806, 3.217, 21.609], [5.743, 9.99, 16.135], [3.366, 1.484, 18.461], [3.259, 4.924, 18.194], [7.058, 3.215, 23.195], [2.962, 8.468, 23.618], [5.765, 8.466, 23.563], [4.398, 8.467, 22.088], [7.148, 1.331, 19.446], [9.649, 8.465, 22.099], [2.961, 1.465, 23.618], [7.168, 4.976, 19.698], [3.277, 3.215, 21.801], [9.93, 8.456, 19.974], [10.003, 6.882, 17.919], [1.897, 0.127, 17.672], [3.282, 6.715, 21.808], [7.565, 3.302, 17.903], [4.397, 1.467, 22.088], [7.061, -0.286, 23.195], [0.517, 1.466, 23.576], [9.649, 1.466, 22.1], [1.811, 3.213, 23.198], [6.013, 10.136, 19.514], [-0.284, 3.113, 17.892], [8.53, 6.718, 21.803], [5.761, 4.966, 23.566], [1.811, 6.715, 23.199], [5.808, 6.713, 21.607], [0.56, 6.718, 21.615], [4.632, 4.948, 19.925], [3.281, -0.282, 21.802], [4.637, 6.568, 17.934], [5.632, 1.407, 15.835], [1.816, -0.286, 23.2], [0.349, 8.713, 15.715], [6.043, 6.632, 19.468], [9.791, -0.315, 18.062], [1.988, 1.366, 19.95], [4.7, 1.473, 19.987], [0.513, 4.969, 23.567], [4.205, 8.687, 16.115], [8.203, 4.968, 23.618], [4.395, 4.964, 22.09], [3.525, 8.328, 17.993], [5.765, 1.468, 23.562], [1.966, 8.587, 19.486], [1.944, 5.108, 19.678], [0.822, 6.831, 19.463], [4.669, 8.413, 19.809], [8.534, -0.285, 21.809], [0.56, -0.286, 21.619], [5.809, -0.286, 21.609], [8.576, 8.402, 18.375], [9.645, 4.968, 22.094], [10.23, 1.585, 11.404], [8.838, 1.179, 16.2], [4.578, -0.194, 18.045], [4.656, 3.255, 17.964], [9.942, 4.956, 19.875], [0.296, 0.102, 16.269], [8.675, 5.047, 18.184], [7.373, 1.525, 14.888], [9.912, 1.553, 19.904], [5.944, 6.363, 14.947], [0.642, 6.532, 16.064], [7.559, 3.164, 13.725], [8.759, 8.815, 12.556], [7.031, 10.038, 14.648], [2.328, 9.259, 13.348], [3.442, 3.283, 14.308]]}, "run_times": ["melt and quench of 2 cells with the learned potential PET-MAD, 64 runs (160 atoms): 2,066 to 4,854 s each on 4 vCPUs (AMD EPYC, Intel Xeon).", "r²SCAN relaxation, 127 runs (160 atoms): 124 to 1,353 s each on 16 vCPUs (AMD EPYC, Intel Xeon).", "HSE06 single point, 4 runs (160 atoms): 469 to 1,361 s each on 16 vCPUs (AMD EPYC, Intel Xeon)."]}